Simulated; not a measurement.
{"formula": "BaCaCr2O8", "space_group": "P-3m1", "property": "Seebeck coefficient against doping and temperature", "of": {"carriers": "electrons"}, "method": {"name": "Boltzmann equation at a constant relaxation time, on r²SCAN's bands with spin–orbit coupling", "program": "The DFT code and BoltzTraP2 26.3.1", "known_error": "In our only tests with gaps over 1 eV in r²SCAN, on three oxides and TiCoSb, whose gaps reach 2.2 eV, it fell short of all 14 measured coefficients, typically by a third."}, "notes": ["BoltzTraP2 interpolated the bands from 40 k-points that symmetry leaves distinct, and misses further points near the edges by about 2 meV.", "Each mass is that of one parabolic band with as many electrons and the same conductivity or Seebeck coefficient.", "The values without an axis are for grains of all orientations side by side.", "While one sign of carrier conducts, the coefficient depends on how the relaxation time changes with energy, and not on its length. The second set of values has scattering in proportion to the density of states, which in doped crystals missed measurements by more, nearly always falling short, and sometimes had the wrong sign.", "Doping only moves the Fermi level in the static crystal's bands, which is crude at 10²¹ per cm³. Phonon drag and polarons are left out, and whether the crystal can be so doped or so heated isn't calculated.", "The remaining notes are on the crystal's structure and ground state.", "In a chromate or an alkali metal's vanadate, the gap in r²SCAN can be too wide, as four were by 15 to 23% in our tests."], "caution": "Some of these results are doubtful; see the notes after them.", "values": {"net_doping_per_cm3": [1e+18, 1e+19, 1e+20, 1e+21], "seebeck_coefficient_microvolt_per_K": {"300 K": [-765, -567, -369, -178], "600 K": [-831, -633, -434, -237], "900 K": [-864, -666, -467, -269]}, "seebeck_coefficient_with_scattering_by_density_of_states_microvolt_per_K": {"300 K": [-678, -480, -285, -112], "600 K": [-786, -587, -390, -197], "900 K": [-835, -637, -439, -242]}, "seebeck_coefficient_by_axis_microvolt_per_K": {"a": {"300 K": [-767, -569, -371, -180], "600 K": [-832, -634, -436, -238], "900 K": [-865, -667, -468, -270]}, "c": {"300 K": [-756, -558, -361, -168], "600 K": [-825, -627, -428, -231], "900 K": [-860, -662, -463, -265]}}, "conductivity_over_relaxation_time_1e18_per_ohm_m_s": {"300 K": [0.0058, 0.058, 0.57, 5.1], "600 K": [0.0032, 0.032, 0.32, 3.0], "900 K": [0.0022, 0.022, 0.22, 2.1]}, "conductivity_over_relaxation_time_by_axis_1e18_per_ohm_m_s": {"a": {"300 K": [0.0071, 0.071, 0.7, 6.2], "600 K": [0.004, 0.04, 0.4, 3.7], "900 K": [0.0028, 0.028, 0.28, 2.6]}, "c": {"300 K": [0.0032, 0.032, 0.32, 2.7], "600 K": [0.0017, 0.017, 0.17, 1.5], "900 K": [0.0011, 0.011, 0.11, 1.1]}}, "fermi_level_above_the_conduction_band_bottom_eV": {"300 K": [-0.17, -0.11, -0.05, 0.02], "600 K": [-0.4, -0.29, -0.17, -0.04], "900 K": [-0.66, -0.48, -0.3, -0.12]}, "conductivity_mass_in_electron_masses": {"300 K": [4.8, 4.8, 4.9, 5.6], "600 K": [8.7, 8.8, 8.8, 9.5], "900 K": [13, 13, 13, 13]}, "seebeck_mass_in_electron_masses": {"300 K": [8.2, 8.2, 8.2, 7.9], "600 K": [6.8, 6.8, 6.8, 6.6], "900 K": [5.9, 5.9, 5.9, 5.7]}, "highest_power_factor_over_relaxation_time_1e10_W_per_m_K2_s": {"300 K": 16, "600 K": 17, "900 K": 15}, "doping_at_that_power_factor_per_cm3": {"300 K": 9e+20, "600 K": 1e+21, "900 K": 1e+21}, "seebeck_coefficient_at_that_power_factor_microvolt_per_K": {"300 K": -184, "600 K": -237, "900 K": -269}, "gap_of_these_bands_eV": 3.05}, "structure": {"cell": {"a": 5.599, "c": 7.658}, "sites": [["Ba", "1a", 0, 0, 0], ["Ca", "1b", 0, 0, 0.5], ["Cr", "2d", "1/3", "2/3", 0.2224], ["O", "2d", "1/3", "2/3", 0.0106], ["O", "6i", 0.1728, 0.8272, 0.291]], "relaxed_in": "r²SCAN", "starting_structure": "a calculated one from the Alexandria database"}, "ground_state": {"method": "r²SCAN", "program": "dft", "energy_above_hull_meV_per_atom": 41, "magnetic_order": "none"}, "notes_on_the_results": {"notes": ["The bands have a gap of 3.05 eV, against a gap of 3.05 eV without spin–orbit coupling.", "Within 0.3 eV of their bottom, the conduction bands have minima at Γ (one valley, shared by 2 bands), at M (3 valleys, 0.03 eV higher), at A (one valley, shared by 2 bands, 0.16 eV higher) and at K (2 valleys, 0.22 eV higher). Valleys with a barrier of under 15 meV between them count as one.", "The highest power factor is sought among the dopings of 10¹⁷ to 10²¹ per cm³ that give the coefficient the carriers' own sign, and leave the Fermi level within 0.5 eV of the gap. At 600 and 900 K it is still rising at one of those limits."]}, "run_times": {"this_property": ["r²SCAN+SOC single point with band energies, 2 runs (12 atoms, 48 k-points): 9 s (bands at 31 k-points) and 10 s (bands at 37 k-points) on 16 vCPUs (AMD EPYC).", "BoltzTraP2, band interpolation and Boltzmann transport (12 atoms, 10 bands, 40 irreducible k-points): 5 s on 4 vCPUs (AMD EPYC).", "BoltzTraP2, band interpolation and search for valleys (12 atoms, 10 bands, 40 irreducible k-points): 3 s on 4 vCPUs (AMD EPYC).", "Together these used 5.6 vCPU-minutes."]}}